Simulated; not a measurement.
{"series": "Loss of Br from MCl3Br as a radical, in the gas", "what_changes": "the central atom, M", "about": "These values are gathered from the members' own records, and the series may have further members that aren't given here. A pair of members is compared in the methods that have both. The methods disagree on it if two put it in opposite orders, each by more than any stated margin, and it's otherwise too close to tell if one is within that margin. Signs are counted likewise. A percentage is null where the mean size is within the margin. Agreement between methods doesn't show that they're right.", "quantities": [{"quantity": "the reaction's enthalpy at 298 K, in kJ/mol", "methods_and_checks": [{"for": ["TiCl3Br", "ZrCl3Br", "HfCl3Br", "VCl3Br"], "about": "Single points, in Gaussian bases, on PBE0-D3(BJ) structures, with shared vibrational and spin–orbit terms. CCSD(T) is in a triple-zeta basis, with MP2's correction to quadruple zeta. A member may never have been made. The check that follows covers only the members that are marked as within it. On 30 measured transition metals' bond enthalpies (nearly all to F, Cl or methyl, and none of them to Zr or Hf), ωB97M-V is off by a mean of 18 kJ/mol (4.8%), and passes the marks that were set beforehand."}, {"for": ["SiCl3Br", "GeCl3Br", "SnCl3Br"], "about": "Single points, in Gaussian bases, on PBE0-D3(BJ) structures, with shared vibrational and spin–orbit terms. CCSD(T) is in a triple-zeta basis, with MP2's correction to quadruple zeta. A member may never have been made. The check that follows covers only the members that are marked as within it. On 36 measured main-group bond enthalpies (nearly all to H, halogens or alkyls, and none of them to Ga or In), ωB97M-V is off by a mean of 10 kJ/mol (3.1%), and passes the marks that were set beforehand."}], "members": [{"member": "TiCl3Br", "note": "It's within the check. ωB97M-V's reaction energy is 39 kJ/mol below CCSD(T)'s 330 (both electronic), so the main value is unsure.", "ωB97M-V": 274.0, "PBE0-D3(BJ)": 302.8, "r²SCAN-D4": 338.8, "ωB97M(2)": 316.0, "CCSD(T)": 312.7}, {"member": "ZrCl3Br", "ωB97M-V": 395.3, "PBE0-D3(BJ)": 406.6, "r²SCAN-D4": 414.9, "ωB97M(2)": 407.8, "CCSD(T)": 407.3}, {"member": "HfCl3Br", "ωB97M-V": 424.6, "PBE0-D3(BJ)": 431.2, "r²SCAN-D4": 436.9, "ωB97M(2)": 436.8, "CCSD(T)": 436.8}, {"member": "VCl3Br", "note": "It's within the check. ωB97M-V's reaction energy is 38 kJ/mol below CCSD(T)'s 257 (both electronic), so the main value is unsure. The DFT code warned of VCl3 in CCSD(T) (reference not lowest), so that method's value is less sure.", "ωB97M-V": 201.2, "PBE0-D3(BJ)": 230.8, "r²SCAN-D4": 274.4, "ωB97M(2)": 259.1, "CCSD(T)": 239.2}, {"member": "SiCl3Br", "note": "It's within the check.", "ωB97M-V": 379.0, "PBE0-D3(BJ)": 371.3, "r²SCAN-D4": 368.6, "ωB97M(2)": 385.8, "CCSD(T)": 381.8}, {"member": "GeCl3Br", "note": "It's within the check.", "ωB97M-V": 298.5, "PBE0-D3(BJ)": 304.3, "r²SCAN-D4": 300.9, "ωB97M(2)": 315.9, "CCSD(T)": 315.4}, {"member": "SnCl3Br", "note": "It's within the check.", "ωB97M-V": 286.9, "PBE0-D3(BJ)": 290.0, "r²SCAN-D4": 288.1, "ωB97M(2)": 301.0, "CCSD(T)": 297.4}], "agreement": {"margin": 4.0, "all methods": {"on_each_member's_sign": {"agree": 7, "disagree": 0}, "on_each_pair's_order": {"agree": 19, "disagree": 2}}, "PBE0-D3(BJ) against ωB97M-V": {"on_each_member's_sign": {"agree": 7, "disagree": 0}, "on_each_pair's_order": {"agree": 19, "disagree": 1, "too_close_to_tell": 1}, "mean_difference": 11.1, "mean_absolute_difference_as_percent_of_the_mean_size": 4.1, "mean_absolute_difference_in_changes_between_members_as_percent_of_their_mean_size": 16.8}, "r²SCAN-D4 against ωB97M-V": {"on_each_member's_sign": {"agree": 7, "disagree": 0}, "on_each_pair's_order": {"agree": 19, "disagree": 2}, "mean_difference": 23.3, "mean_absolute_difference_as_percent_of_the_mean_size": 8.1, "mean_absolute_difference_in_changes_between_members_as_percent_of_their_mean_size": 39.3}, "ωB97M(2) against ωB97M-V": {"on_each_member's_sign": {"agree": 7, "disagree": 0}, "on_each_pair's_order": {"agree": 19, "disagree": 1, "too_close_to_tell": 1}, "mean_difference": 23.3, "mean_absolute_difference_as_percent_of_the_mean_size": 7.2, "mean_absolute_difference_in_changes_between_members_as_percent_of_their_mean_size": 21.7}, "CCSD(T) against ωB97M-V": {"on_each_member's_sign": {"agree": 7, "disagree": 0}, "on_each_pair's_order": {"agree": 19, "disagree": 1, "too_close_to_tell": 1}, "mean_difference": 18.7, "mean_absolute_difference_as_percent_of_the_mean_size": 5.8, "mean_absolute_difference_in_changes_between_members_as_percent_of_their_mean_size": 16.7}}}, {"quantity": "the length of the bond that breaks, in Å", "methods_and_checks": ["Relaxed in PBE0-D3(BJ), in the DFT code. On 33 measured gas-phase bond lengths, PBE0-D3(BJ) is off by a mean of 0.009 Å (0.5%), and passes the marks that were set beforehand."], "members": [{"member": "TiCl3Br", "PBE0-D3(BJ)": 2.311}, {"member": "ZrCl3Br", "PBE0-D3(BJ)": 2.466}, {"member": "HfCl3Br", "PBE0-D3(BJ)": 2.453}, {"member": "VCl3Br", "PBE0-D3(BJ)": 2.272}, {"member": "SiCl3Br", "PBE0-D3(BJ)": 2.184}, {"member": "GeCl3Br", "PBE0-D3(BJ)": 2.264}, {"member": "SnCl3Br", "PBE0-D3(BJ)": 2.433}]}]}